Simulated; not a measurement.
{"material": "TiSi on ZnO(0001)", "family": "contacts to zinc oxide and gallium oxide", "design": {"semiconductor": "ZnO", "face": "(0001)", "contact": "TiSi"}, "name": "TiSi on ZnO(0001)", "semiconductor": "ZnO", "semiconductor_face": "(0001)", "contact": "TiSi", "contact_structure": "FeB type", "contact_space_group": "Pnma", "spin": "none, so any magnetic order is left out", "terminating_element": null, "segregated_element": null, "method": "Periodic cells of alternating semiconductor and contact, each with two interfaces and its own orientation of the contact, which takes the strain. The learned potential PET-MAD chose each cell's endings and arrangement. Our DFT code then relaxed all but the semiconductor's middle in r²SCAN (PAW, 480 eV). A barrier joins r²SCAN's Fermi level to the bulk's HSE06 band edges through the electrostatic potential in that middle, with spin–orbit coupling in the valence edge. It is the named face's, and the interface energy is the mean of that face's and the opposite one's. The interface energy is against the bulk semiconductor and the strained contact, whose strain energy is the learned potential's, at the chemical potentials given, which are in the middle of any range that is left free, and against the pure element for any added atoms. That with no reservoir has each cell at the potentials that favour it least, of those that the two crystals allow. A relaxation has settled once its forces are under 0.12 eV/Å and the next step promises under 0.03 eV, or once they are under 0.35 eV/Å and two steps have gained under 0.03 eV.", "check_against_measurements": {"summary": "This method failed its comparison with measurements on such contacts. Against published electron barriers of 28 contacts on ZnO and β-Ga₂O₃, it was 0.57 eV off (root mean square), and 0.28 eV too low on average. The difference between two contacts was 0.75 eV off, which is worse than the 0.25 eV of predicting none, as it makes barriers vary with the metal far more than measured ones do. Compounds and interface energies are unchecked. That comparison came before the search was made to favour stoichiometric faces, and a rerun of most of its cases was still worse than predicting none. The calculated gaps of ZnO and β-Ga₂O₃ are only 2.50 and 4.19 eV, against a measured 3.35 (as quoted in Allen's thesis, University of Canterbury, 2008) and 4.88 (as quoted by Mock et al., Physical Review B 96, 245205, 2017), so hole barriers are probably too low. So these values are this method's, and aren't known to be a real contact's.", "properties": {}}, "notes": ["on this polar face the barrier is rough, as the potential's slope in the semiconductor's middle is followed in a straight line to the face", "every interface is clean and at 0 K; the search lets the outer 3 to 4 Å of each crystal mix, which for a reactive metal can take up most or all of the contact, as that may be only 11 Å thick", "the search is short and can miss the lowest arrangement, and the barriers have no image lowering or band bending", "the k-mesh is shifted to leave out the zone's centre, so states at a band's very edge aren't sampled; a negative barrier means that the Fermi level lies in the band, and its size is rough", "VASP supplied the band edges' small steps from the k-mesh to the true extrema, and the spin–orbit shift", "in choosing the cells, any more or less O than a stoichiometric face has was priced at whichever end of the semiconductor's range of chemical potentials favours it least", "the search could add or remove outer atoms, so the element that meets the contact needn't be the one that usually ends this face"], "caution": "Some of these results are doubtful; see the notes after them.", "electron_barrier_eV": -0.88, "hole_barrier_eV": 3.38, "hse06_band_gap_eV": 2.5, "interface_energy_J_per_m2": -1.4, "interface_energy_with_no_reservoir_J_per_m2": 1.07, "values_are": "means over the cells", "cells_without_a_result": 0, "barrier_standard_error_eV": 0.19, "barrier_standard_error_is": "from the 0.27 eV by which such a contact's cells usually scatter", "chemical_potentials_against_the_elements_eV": {"Zn": -1.64, "O": -1.64, "Ti": -0.8, "Si": -0.8}, "cells": [{"contact_face": "(100)", "contact_strains_percent": [6.0, -5.4], "area_angstrom2": 72.7, "formula": "O74Si40Ti49Zn64", "electron_barrier_eV": -1.04, "hole_barrier_eV": 3.54, "interface_energy_J_per_m2": -1.74, "rough_electron_barrier_at_the_opposite_face_eV": 0.31, "depth_of_the_deepest_atom_whose_bonding_differs_from_the_bulks_angstrom": 5.3, "k_mesh": [4, 2, 1], "largest_force_eV_per_angstrom": 0.071, "relaxation_settled": true, "thickest_mixed_layer_angstrom": 2.6, "contact_atoms": 89, "contact_atoms_over_3.6_angstrom_from_the_semiconductors": 52, "structure_from_the_learned_potential": {"lattice_angstrom": [[-6.478, 0.0, 0.0], [3.239, -11.219, 0.0], [-0.355, -0.331, 40.583]], "species": ["Ti", "Ti", "Ti", "Ti", "Si", "Si", "Si", "Si", "Si", "Si", "Si", "Si", "Ti", "Ti", "Ti", "Ti", "O", "Ti", "Ti", "Ti", "O", "Ti", "O", "O", "O", "O", "O", "O", "O", "Zn", "Zn", "Zn", "Zn", "Zn", "Zn", "Zn", "Zn", "O", "O", "O", "O", "O", "O", "O", "O", "Zn", "Zn", "Zn", "Zn", "Zn", "Zn", "Zn", "Zn", "O", "O", "O", "O", "O", "O", "O", "O", "Zn", "Zn", "Zn", "Zn", "Zn", "Zn", "Zn", "Zn", "O", "O", "O", "O", "O", "O", "O", "O", "Zn", "Zn", "Zn", "Zn", "Zn", "Zn", "Zn", "Zn", "O", "O", "O", "O", "O", "O", "O", "O", "Zn", "Zn", "Zn", "Zn", "Zn", "Zn", "Zn", "Zn", "O", "O", "O", "O", "O", "O", "O", "O", "Zn", "Zn", "Zn", "Zn", "Zn", "Zn", "Zn", "Zn", "O", "O", "O", "O", "O", "O", "O", "O", "Zn", "Zn", "Zn", "Zn", "Zn", "Zn", "Zn", "Zn", "Zn", "Zn", "Zn", "O", "O", "O", "Zn", "O", "Zn", "O", "O", "O", "Zn", "Zn", "Zn", "O", "Ti", "O", "O", "O", "Ti", "O", "O", "O", "O", "O", "Ti", "Ti", "Ti", "Ti", "Ti", "O", "Ti", "Ti", "Si", "Si", "Si", "Si", "Si", "Si", "Si", "Si", "Ti", "Ti", "Ti", "Ti", "Ti", "Ti", "Ti", "Ti", "Si", "Si", "Si", "Si", "Si", "Si", "Si", "Si", "Ti", "Ti", "Ti", "Ti", "Ti", "Ti", "Ti", "Ti", "Si", "Si", "Si", "Si", "Si", "Si", "Si", "Si", "Ti", "Ti", "Ti", "Ti", "Ti", "Ti", "Ti", "Ti", "Si", "Si", "Si", "Si", "Si", "Si", "Si", "Si", "Ti", "Ti", "Ti", "Ti"], "cartesian_positions_angstrom": [[-4.648, -0.428, -15.665], [-3.897, -8.734, -15.587], [-2.29, -3.155, -15.575], [0.188, -5.996, -15.485], [-0.24, -1.66, -14.825], [0.591, -10.099, -14.688], [-4.259, -4.514, -14.627], [-1.722, -7.275, -14.406], [-1.824, -9.633, -14.317], [-0.175, -3.899, -14.147], [-2.612, -1.098, -14.065], [-4.083, -6.726, -13.955], [2.79, -10.878, -13.065], [-4.37, -2.589, -13.017], [-2.186, -4.953, -12.945], [0.501, -8.213, -12.913], [-5.601, -1.24, -12.406], [-1.112, -2.321, -12.348], [-0.969, -10.96, -12.322], [0.796, -5.36, -12.263], [2.032, -9.153, -12.235], [-2.596, -8.517, -12.145], [-2.859, -3.312, -11.958], [-0.644, -9.124, -11.574], [-2.66, -10.381, -11.344], [-0.987, -5.078, -11.353], [0.594, -7.016, -11.22], [-0.897, -2.114, -10.528], [-2.816, -7.678, -10.486], [-3.803, -4.031, -10.333], [-1.137, -6.659, -10.134], [-4.301, -6.422, -10.132], [-1.93, -0.598, -10.033], [0.234, -3.628, -10.121], [-4.514, -0.962, -9.962], [0.33, -9.637, -9.966], [-3.718, -9.629, -9.836], [-3.251, -3.74, -8.397], [-1.469, -6.511, -8.224], [1.737, -6.572, -8.216], [0.013, -3.767, -8.196], [-4.942, -0.956, -8.086], [-0.072, -9.304, -8.096], [-1.744, -0.911, -8.059], [-3.248, -9.387, -7.986], [-1.646, -2.827, -7.63], [-3.116, -5.57, -7.585], [-1.672, -8.35, -7.491], [-4.823, -2.862, -7.52], [0.141, -5.613, -7.511], [1.588, -8.389, -7.459], [-0.09, -0.064, -7.418], [-0.101, -11.18, -7.405], [-1.634, -8.388, -5.528], [-3.201, -5.596, -5.617], [-4.845, -2.827, -5.568], [1.609, -8.397, -5.512], [0.04, -5.604, -5.56], [-1.622, -2.825, -5.623], [-0.033, -11.211, -5.474], [-0.025, -0.021, -5.475], [-3.244, -9.352, -4.897], [1.666, -6.522, -4.9], [-0.012, -3.733, -4.913], [-0.019, -9.325, -4.885], [-1.592, -6.521, -4.902], [-3.22, -3.746, -4.904], [-4.882, -0.966, -4.883], [-1.655, -0.977, -4.899], [-3.239, -9.35, -2.929], [1.619, -6.545, -2.929], [0.0, -3.74, -2.929], [0.0, -9.35, -2.929], [-1.619, -6.545, -2.929], [-3.239, -3.74, -2.929], [-4.858, -0.935, -2.929], [-1.619, -0.935, -2.929], [-1.619, -8.415, -2.296], [-3.239, -5.61, -2.296], [-4.858, -2.805, -2.296], [1.619, -8.415, -2.296], [0.0, -5.61, -2.296], [-1.619, -2.805, -2.296], [0.0, -11.219, -2.296], [0.0, 0.0, -2.296], [-1.619, -8.415, -0.316], [-3.239, -5.61, -0.316], [-4.858, -2.805, -0.316], [1.619, -8.415, -0.316], [0.0, -5.61, -0.316], [-1.619, -2.805, -0.316], [0.0, -11.219, -0.316], [0.0, 0.0, -0.316], [-3.239, -9.35, 0.316], [1.619, -6.545, 0.316], [0.0, -3.74, 0.316], [0.0, -9.35, 0.316], [-1.619, -6.545, 0.316], [-3.239, -3.74, 0.316], [-4.858, -0.935, 0.316], [-1.619, -0.935, 0.316], [-3.239, -9.35, 2.296], [1.619, -6.545, 2.296], [0.0, -3.74, 2.296], [0.0, -9.35, 2.296], [-1.619, -6.545, 2.296], [-3.239, -3.74, 2.296], [-4.858, -0.935, 2.296], [-1.619, -0.935, 2.296], [-1.619, -8.415, 2.929], [-3.239, -5.61, 2.929], [-4.858, -2.805, 2.929], [1.619, -8.415, 2.929], [0.0, -5.61, 2.929], [-1.619, -2.805, 2.929], [0.0, -11.219, 2.929], [0.0, 0.0, 2.929], [-1.618, -8.416, 4.992], [-3.248, -5.587, 4.945], [-4.869, -2.8, 4.975], [1.655, -8.432, 4.942], [0.054, -5.561, 4.941], [-1.622, -2.851, 4.914], [-0.072, -11.228, 4.895], [-0.042, -0.003, 4.911], [-3.236, -9.379, 5.547], [1.629, -6.563, 5.528], [-0.008, -3.709, 5.635], [0.04, -9.364, 5.482], [-1.587, -6.482, 5.414], [-3.245, -3.72, 5.577], [-4.914, -0.943, 5.44], [-1.729, -1.009, 5.537], [-1.514, -8.308, 7.766], [-0.504, -0.498, 7.468], [-2.975, -0.282, 7.674], [-3.247, -3.719, 7.602], [1.672, -6.701, 7.544], [0.086, -3.684, 7.694], [0.134, -5.62, 8.131], [-3.215, -9.629, 7.703], [-3.214, -5.639, 7.998], [-5.006, -0.782, 7.867], [0.045, -9.498, 7.508], [-1.513, -6.448, 7.432], [1.639, -8.562, 8.239], [-1.625, -3.076, 8.495], [-4.766, -2.733, 8.365], [-1.799, -1.239, 9.132], [-2.118, -10.493, 9.299], [0.35, -5.624, 10.15], [-1.655, -8.755, 9.692], [-3.068, -6.031, 9.923], [-1.522, -5.768, 11.056], [-0.566, -11.086, 10.247], [1.39, -8.384, 10.31], [-1.551, -3.926, 10.334], [-4.514, -2.671, 10.407], [-3.419, -10.855, 10.576], [-1.983, -0.578, 10.904], [1.953, -6.555, 10.916], [0.45, -3.709, 11.015], [-0.315, -9.15, 11.054], [-2.95, -3.304, 11.672], [-0.755, -7.459, 11.94], [-4.085, -9.339, 11.902], [-5.015, -0.76, 11.803], [-2.377, -7.587, 12.665], [-4.654, -4.863, 12.827], [-0.65, -2.074, 12.706], [0.417, -10.421, 13.013], [-2.995, -1.472, 13.361], [-0.614, -4.406, 13.253], [-2.034, -9.906, 13.328], [-4.638, -7.119, 13.444], [-4.998, -2.795, 14.214], [2.47, -11.29, 14.26], [-0.124, -8.354, 14.262], [-2.588, -5.602, 14.254], [-0.882, -11.218, 15.19], [-3.243, -8.429, 15.108], [-1.696, -2.809, 15.129], [0.691, -5.571, 15.209], [1.139, -9.887, 16.026], [-1.343, -7.055, 16.068], [-6.176, -1.498, 16.088], [-3.77, -4.266, 16.045], [-3.798, -2.03, 16.632], [-2.98, -10.45, 16.64], [-1.401, -4.818, 16.647], [1.067, -7.645, 16.607], [-1.815, -0.697, 17.525], [-0.988, -9.118, 17.518], [-5.859, -3.525, 17.535], [-3.447, -6.308, 17.532], [-5.041, -0.705, 18.449], [-4.236, -9.112, 18.433], [-2.632, -3.5, 18.447], [-0.183, -6.321, 18.438], [0.249, -10.429, 19.343], [-2.177, -7.634, 19.332], [-0.564, -2.026, 19.341], [-4.604, -4.838, 19.35], [-2.944, -1.464, 19.924], [-2.136, -9.879, 19.919], [-0.515, -4.282, 19.908], [-4.56, -7.084, 19.927], [2.348, -11.198, 20.812], [-0.084, -8.386, 20.827], [-4.93, -2.807, 20.808], [-2.488, -5.612, 20.826], [-0.886, -11.197, 21.734], [-3.295, -8.39, 21.752], [-1.686, -2.819, 21.72], [0.734, -5.59, 21.736], [1.103, -9.845, 22.62], [-1.316, -7.064, 22.659], [-6.188, -1.469, 22.609], [-3.732, -4.313, 22.639], [-3.788, -2.055, 23.15], [-3.004, -10.438, 23.208], [-1.36, -4.83, 23.248], [1.07, -7.596, 23.231], [-1.873, -0.667, 24.053], [-1.005, -9.082, 24.11], [-5.825, -3.526, 24.085], [-3.382, -6.34, 24.204]]}, "structure_relaxed_in_r2scan": {"lattice_angstrom": [[-6.478, 0.0, 0.0], [3.239, -11.219, 0.0], [-0.383, -0.367, 40.5]], "species": ["Ti", "Ti", "Ti", "Ti", "Si", "Si", "Si", "Si", "Si", "Si", "Si", "Si", "Ti", "Ti", "Ti", "Ti", "O", "Ti", "Ti", "Ti", "O", "Ti", "O", "O", "O", "O", "O", "O", "O", "Zn", "Zn", "Zn", "Zn", "Zn", "Zn", "Zn", "Zn", "O", "O", "O", "O", "O", "O", "O", "O", "Zn", "Zn", "Zn", "Zn", "Zn", "Zn", "Zn", "Zn", "O", "O", "O", "O", "O", "O", "O", "O", "Zn", "Zn", "Zn", "Zn", "Zn", "Zn", "Zn", "Zn", "O", "O", "O", "O", "O", "O", "O", "O", "Zn", "Zn", "Zn", "Zn", "Zn", "Zn", "Zn", "Zn", "O", "O", "O", "O", "O", "O", "O", "O", "Zn", "Zn", "Zn", "Zn", "Zn", "Zn", "Zn", "Zn", "O", "O", "O", "O", "O", "O", "O", "O", "Zn", "Zn", "Zn", "Zn", "Zn", "Zn", "Zn", "Zn", "O", "O", "O", "O", "O", "O", "O", "O", "Zn", "Zn", "Zn", "Zn", "Zn", "Zn", "Zn", "Zn", "Zn", "Zn", "Zn", "O", "O", "O", "Zn", "O", "Zn", "O", "O", "O", "Zn", "Zn", "Zn", "O", "Ti", "O", "O", "O", "Ti", "O", "O", "O", "O", "O", "Ti", "Ti", "Ti", "Ti", "Ti", "O", "Ti", "Ti", "Si", "Si", "Si", "Si", "Si", "Si", "Si", "Si", "Ti", "Ti", "Ti", "Ti", "Ti", "Ti", "Ti", "Ti", "Si", "Si", "Si", "Si", "Si", "Si", "Si", "Si", "Ti", "Ti", "Ti", "Ti", "Ti", "Ti", "Ti", "Ti", "Si", "Si", "Si", "Si", "Si", "Si", "Si", "Si", "Ti", "Ti", "Ti", "Ti", "Ti", "Ti", "Ti", "Ti", "Si", "Si", "Si", "Si", "Si", "Si", "Si", "Si", "Ti", "Ti", "Ti", "Ti"], "cartesian_positions_angstrom": [[-4.603, -0.394, -15.648], [-3.87, -8.663, -15.571], [-2.26, -3.11, -15.557], [0.231, -5.959, -15.459], [-0.168, -1.628, -14.794], [0.648, -10.047, -14.656], [-4.219, -4.475, -14.586], [-1.68, -7.225, -14.386], [-1.807, -9.58, -14.325], [-0.129, -3.86, -14.121], [-2.536, -1.041, -14.067], [-4.056, -6.699, -13.914], [2.898, -10.885, -13.065], [-4.257, -2.521, -13.01], [-2.123, -4.926, -12.892], [0.553, -8.168, -12.865], [-5.517, -1.222, -12.359], [-1.08, -2.293, -12.356], [-0.944, -10.885, -12.334], [0.823, -5.349, -12.244], [2.02, -9.225, -12.231], [-2.666, -8.465, -12.184], [-2.813, -3.306, -11.944], [-0.648, -9.074, -11.566], [-2.635, -10.372, -11.34], [-0.936, -5.078, -11.298], [0.623, -7.007, -11.194], [-0.868, -2.033, -10.523], [-2.826, -7.68, -10.478], [-3.836, -3.928, -10.305], [-1.13, -6.704, -10.142], [-4.264, -6.374, -10.139], [-2.117, -0.701, -9.978], [0.203, -3.594, -10.109], [-4.616, -1.303, -10.064], [0.294, -9.664, -9.965], [-3.738, -9.671, -9.886], [-3.255, -3.768, -8.321], [-1.473, -6.525, -8.222], [1.73, -6.576, -8.204], [-0.006, -3.776, -8.169], [-4.975, -0.966, -8.133], [-0.1, -9.312, -8.08], [-1.774, -0.945, -7.998], [-3.269, -9.405, -8.007], [-1.656, -2.848, -7.599], [-3.123, -5.598, -7.582], [-1.704, -8.361, -7.509], [-4.838, -2.853, -7.521], [0.135, -5.626, -7.518], [1.573, -8.412, -7.492], [-0.11, -0.08, -7.452], [-0.152, -11.202, -7.431], [-1.649, -8.393, -5.527], [-3.205, -5.61, -5.601], [-4.852, -2.828, -5.556], [1.597, -8.407, -5.523], [0.037, -5.614, -5.55], [-1.628, -2.834, -5.583], [-0.053, -11.213, -5.48], [-0.037, -0.024, -5.485], [-3.258, -9.358, -4.91], [1.662, -6.538, -4.908], [-0.011, -3.741, -4.916], [-0.03, -9.33, -4.899], [-1.592, -6.53, -4.907], [-3.23, -3.755, -4.909], [-4.898, -0.963, -4.891], [-1.668, -0.969, -4.914], [-3.239, -9.35, -2.929], [1.619, -6.545, -2.929], [0.0, -3.74, -2.929], [0.0, -9.35, -2.929], [-1.619, -6.545, -2.929], [-3.239, -3.74, -2.929], [-4.858, -0.935, -2.929], [-1.619, -0.935, -2.929], [-1.619, -8.415, -2.296], [-3.239, -5.61, -2.296], [-4.858, -2.805, -2.296], [1.619, -8.415, -2.296], [0.0, -5.61, -2.296], [-1.619, -2.805, -2.296], [0.0, -11.219, -2.296], [0.0, 0.0, -2.296], [-1.619, -8.415, -0.316], [-3.239, -5.61, -0.316], [-4.858, -2.805, -0.316], [1.619, -8.415, -0.316], [0.0, -5.61, -0.316], [-1.619, -2.805, -0.316], [0.0, -11.219, -0.316], [0.0, 0.0, -0.316], [-3.239, -9.35, 0.316], [1.619, -6.545, 0.316], [0.0, -3.74, 0.316], [0.0, -9.35, 0.316], [-1.619, -6.545, 0.316], [-3.239, -3.74, 0.316], [-4.858, -0.935, 0.316], [-1.619, -0.935, 0.316], [-3.239, -9.35, 2.296], [1.619, -6.545, 2.296], [0.0, -3.74, 2.296], [0.0, -9.35, 2.296], [-1.619, -6.545, 2.296], [-3.239, -3.74, 2.296], [-4.858, -0.935, 2.296], [-1.619, -0.935, 2.296], [-1.619, -8.415, 2.929], [-3.239, -5.61, 2.929], [-4.858, -2.805, 2.929], [1.619, -8.415, 2.929], [0.0, -5.61, 2.929], [-1.619, -2.805, 2.929], [0.0, -11.219, 2.929], [0.0, 0.0, 2.929], [-1.626, -8.426, 4.993], [-3.252, -5.589, 4.933], [-4.867, -2.8, 4.972], [1.652, -8.443, 4.939], [0.055, -5.562, 4.93], [-1.62, -2.84, 4.911], [-0.078, -11.235, 4.891], [-0.044, -0.002, 4.901], [-3.243, -9.387, 5.579], [1.629, -6.567, 5.543], [-0.009, -3.714, 5.65], [0.036, -9.368, 5.498], [-1.588, -6.483, 5.419], [-3.238, -3.727, 5.588], [-4.928, -0.942, 5.436], [-1.726, -0.997, 5.566], [-1.495, -8.294, 7.772], [-0.551, -0.528, 7.551], [-3.017, -0.281, 7.717], [-3.24, -3.729, 7.606], [1.668, -6.698, 7.554], [0.079, -3.67, 7.692], [0.127, -5.612, 8.161], [-3.236, -9.663, 7.722], [-3.211, -5.651, 8.037], [-5.036, -0.778, 7.91], [0.05, -9.512, 7.52], [-1.511, -6.437, 7.423], [1.639, -8.552, 8.261], [-1.63, -3.081, 8.537], [-4.762, -2.745, 8.363], [-1.838, -1.201, 9.115], [-2.148, -10.48, 9.32], [0.326, -5.633, 10.156], [-1.653, -8.754, 9.666], [-3.038, -6.044, 9.953], [-1.53, -5.729, 11.114], [-0.614, -11.088, 10.303], [1.368, -8.373, 10.31], [-1.533, -3.886, 10.359], [-4.487, -2.769, 10.38], [-3.427, -10.869, 10.587], [-1.996, -0.551, 10.958], [1.964, -6.551, 10.944], [0.469, -3.736, 11.037], [-0.296, -9.133, 11.051], [-3.005, -3.288, 11.66], [-0.779, -7.466, 11.917], [-4.098, -9.295, 11.935], [-4.992, -0.719, 11.887], [-2.375, -7.588, 12.688], [-4.659, -4.864, 12.877], [-0.613, -2.081, 12.728], [0.391, -10.42, 13.031], [-2.963, -1.472, 13.367], [-0.608, -4.413, 13.29], [-2.043, -9.885, 13.343], [-4.658, -7.121, 13.448], [-4.95, -2.785, 14.252], [2.463, -11.281, 14.279], [-0.106, -8.379, 14.318], [-2.579, -5.6, 14.287], [-0.863, -11.216, 15.208], [-3.229, -8.42, 15.129], [-1.69, -2.801, 15.154], [0.719, -5.556, 15.251], [1.137, -9.891, 16.061], [-1.329, -7.042, 16.088], [-6.174, -1.487, 16.101], [-3.757, -4.251, 16.082], [-3.782, -2.02, 16.644], [-2.963, -10.447, 16.637], [-1.386, -4.808, 16.646], [1.08, -7.646, 16.615], [-1.8, -0.695, 17.528], [-0.987, -9.102, 17.518], [-5.847, -3.516, 17.532], [-3.438, -6.304, 17.526], [-5.034, -0.694, 18.452], [-4.224, -9.098, 18.435], [-2.622, -3.484, 18.45], [-0.176, -6.302, 18.438], [0.268, -10.428, 19.341], [-2.163, -7.629, 19.33], [-0.547, -2.024, 19.34], [-4.581, -4.836, 19.341], [-2.937, -1.456, 19.903], [-2.131, -9.871, 19.887], [-0.516, -4.273, 19.886], [-4.558, -7.077, 19.897], [2.362, -11.196, 20.779], [-0.078, -8.387, 20.799], [-4.92, -2.807, 20.774], [-2.481, -5.613, 20.798], [-0.878, -11.193, 21.708], [-3.288, -8.395, 21.712], [-1.676, -2.809, 21.7], [0.744, -5.591, 21.7], [1.106, -9.844, 22.585], [-1.319, -7.056, 22.621], [-6.18, -1.463, 22.57], [-3.732, -4.304, 22.598], [-3.772, -2.052, 23.092], [-2.986, -10.436, 23.157], [-1.345, -4.833, 23.19], [1.08, -7.595, 23.166], [-1.86, -0.671, 23.996], [-0.998, -9.077, 24.036], [-5.817, -3.521, 24.016], [-3.383, -6.316, 24.151]]}}, {"contact_face": "(001)", "contact_strains_percent": [3.0, -0.4], "area_angstrom2": 72.7, "formula": "O81Si27Ti35Zn72", "electron_barrier_eV": -0.71, "hole_barrier_eV": 3.21, "interface_energy_J_per_m2": -1.05, "rough_electron_barrier_at_the_opposite_face_eV": -0.04, "depth_of_the_deepest_atom_whose_bonding_differs_from_the_bulks_angstrom": 5.1, "k_mesh": [4, 2, 1], "largest_force_eV_per_angstrom": 0.087, "relaxation_settled": true, "thickest_mixed_layer_angstrom": 2.5, "contact_atoms": 62, "contact_atoms_over_3.6_angstrom_from_the_semiconductors": 28, "structure_from_the_learned_potential": {"lattice_angstrom": [[6.478, 0.0, 0.0], [0.0, 11.219, 0.0], [-0.236, -5.466, 38.26]], "species": ["Si", "Si", "Si", "Ti", "Ti", "Ti", "Si", "Si", "Ti", "Ti", "Si", "Ti", "O", "O", "Ti", "Ti", "Ti", "O", "Ti", "Zn", "Zn", "O", "Ti", "O", "O", "O", "O", "Zn", "Zn", "Zn", "Zn", "Zn", "Zn", "O", "O", "O", "O", "O", "O", "O", "O", "Zn", "Zn", "Zn", "Zn", "Zn", "Zn", "Zn", "Zn", "O", "O", "O", "O", "O", "O", "O", "O", "Zn", "Zn", "Zn", "Zn", "Zn", "Zn", "Zn", "Zn", "O", "O", "O", "O", "O", "O", "O", "O", "Zn", "Zn", "Zn", "Zn", "Zn", "Zn", "Zn", "Zn", "O", "O", "O", "O", "O", "O", "O", "O", "Zn", "Zn", "Zn", "Zn", "Zn", "Zn", "Zn", "Zn", "O", "O", "O", "O", "O", "O", "O", "O", "Zn", "Zn", "Zn", "Zn", "Zn", "Zn", "Zn", "Zn", "O", "O", "O", "O", "O", "O", "O", "O", "Zn", "Zn", "Zn", "Zn", "Zn", "Zn", "Zn", "Zn", "Zn", "Zn", "Zn", "O", "O", "O", "O", "Zn", "Zn", "O", "O", "Zn", "O", "O", "Zn", "Zn", "Zn", "O", "Zn", "O", "Zn", "O", "Zn", "O", "O", "Zn", "O", "Zn", "O", "Zn", "O", "Zn", "O", "O", "O", "Ti", "Si", "O", "O", "O", "Ti", "Si", "Ti", "O", "O", "Ti", "O", "Si", "Ti", "Ti", "Ti", "Ti", "Ti", "Si", "Si", "Si", "Si", "Si", "Si", "Ti", "Ti", "Ti", "Ti", "Ti", "Ti", "Si", "Si", "Si", "Si", "Si", "Si", "Ti", "Ti", "Ti", "Ti", "Ti", "Ti", "Si", "Si", "Si", "Si", "Si", "Si", "Ti", "Ti", "Ti"], "cartesian_positions_angstrom": [[4.646, 5.741, -15.012], [4.64, 1.942, -15.054], [4.635, 9.332, -15.01], [6.532, 7.554, -14.969], [6.445, 0.007, -14.813], [6.425, 3.841, -14.792], [1.446, 5.725, -13.772], [1.476, 9.36, -13.731], [3.409, 0.079, -13.781], [3.334, 7.491, -13.735], [1.412, 1.937, -13.689], [3.34, 3.859, -13.738], [5.251, 3.913, -12.909], [5.399, -0.026, -12.801], [5.593, 5.794, -12.617], [5.465, 9.133, -12.629], [5.438, 1.991, -12.561], [4.62, 7.382, -12.081], [0.794, -0.028, -11.96], [2.761, 1.902, -11.532], [3.008, 9.933, -11.564], [2.814, 4.03, -11.142], [1.521, 5.068, -10.369], [0.037, 9.423, -10.999], [6.195, 5.192, -10.811], [4.785, 2.306, -10.815], [2.004, 6.784, -10.52], [4.597, 4.132, -10.154], [0.549, 7.949, -9.98], [3.489, 8.023, -10.099], [4.888, 10.256, -9.937], [6.288, 1.319, -9.948], [2.17, 0.364, -9.636], [4.745, 4.598, -8.265], [0.108, 7.488, -8.182], [3.097, 1.735, -8.206], [1.567, 4.704, -8.483], [3.37, 7.512, -8.173], [1.741, 10.347, -8.082], [6.378, 1.9, -8.096], [4.988, 10.261, -7.991], [6.368, 5.577, -7.627], [3.208, 5.639, -7.585], [1.577, 2.803, -7.595], [4.681, 2.72, -7.528], [1.759, 8.469, -7.478], [4.978, 8.375, -7.43], [0.118, 0.011, -7.405], [3.389, 11.197, -7.324], [0.034, 0.022, -5.472], [3.274, 11.224, -5.417], [1.594, 2.844, -5.623], [6.451, 5.591, -5.659], [4.813, 2.815, -5.568], [3.204, 5.602, -5.629], [1.644, 8.401, -5.541], [4.891, 8.386, -5.496], [4.909, 10.264, -4.865], [1.638, 10.267, -4.868], [6.454, 1.914, -4.902], [4.832, 4.68, -4.913], [3.19, 1.907, -4.883], [1.589, 4.686, -4.907], [6.515, 7.434, -4.893], [3.257, 7.452, -4.888], [4.858, 10.284, -2.929], [1.619, 10.284, -2.929], [6.478, 1.87, -2.929], [4.858, 4.675, -2.929], [3.239, 1.87, -2.929], [1.619, 4.675, -2.929], [6.478, 7.48, -2.929], [3.239, 7.48, -2.929], [0.0, 0.0, -2.296], [3.239, 11.219, -2.296], [1.619, 2.805, -2.296], [6.478, 5.61, -2.296], [4.858, 2.805, -2.296], [3.239, 5.61, -2.296], [1.619, 8.415, -2.296], [4.858, 8.415, -2.296], [0.0, 0.0, -0.316], [3.239, 11.219, -0.316], [1.619, 2.805, -0.316], [6.478, 5.61, -0.316], [4.858, 2.805, -0.316], [3.239, 5.61, -0.316], [1.619, 8.415, -0.316], [4.858, 8.415, -0.316], [4.858, 10.284, 0.316], [1.619, 10.284, 0.316], [6.478, 1.87, 0.316], [4.858, 4.675, 0.316], [3.239, 1.87, 0.316], [1.619, 4.675, 0.316], [6.478, 7.48, 0.316], [3.239, 7.48, 0.316], [4.858, 10.284, 2.296], [1.619, 10.284, 2.296], [6.478, 1.87, 2.296], [4.858, 4.675, 2.296], [3.239, 1.87, 2.296], [1.619, 4.675, 2.296], [6.478, 7.48, 2.296], [3.239, 7.48, 2.296], [0.0, 0.0, 2.929], [3.239, 11.219, 2.929], [1.619, 2.805, 2.929], [6.478, 5.61, 2.929], [4.858, 2.805, 2.929], [3.239, 5.61, 2.929], [1.619, 8.415, 2.929], [4.858, 8.415, 2.929], [0.004, -0.013, 4.932], [3.257, 11.241, 4.934], [1.613, 2.817, 4.924], [6.503, 5.592, 4.927], [4.839, 2.756, 4.913], [3.228, 5.616, 4.905], [1.622, 8.418, 4.948], [4.843, 8.43, 4.984], [4.858, 10.326, 5.559], [1.642, 10.309, 5.503], [6.472, 1.86, 5.511], [4.849, 4.631, 5.415], [3.213, 1.876, 5.573], [1.652, 4.664, 5.633], [6.476, 7.47, 5.459], [3.223, 7.462, 5.511], [6.671, 5.434, 7.655], [4.842, 8.402, 7.873], [1.501, 3.14, 7.828], [1.696, 10.298, 7.499], [4.825, 4.646, 7.396], [3.114, 1.949, 7.6], [3.202, 7.396, 7.624], [3.012, 5.345, 7.764], [1.562, 8.454, 8.005], [6.459, 7.399, 7.546], [0.43, 4.283, 9.221], [0.098, 11.231, 8.131], [-0.005, 1.866, 7.524], [4.876, 10.309, 7.626], [4.83, 2.794, 8.112], [3.225, 0.09, 8.234], [3.183, 7.227, 10.01], [3.325, 5.341, 9.847], [1.636, 4.784, 10.635], [1.595, 8.324, 10.036], [6.476, 7.482, 10.553], [0.295, 11.104, 10.136], [0.044, 1.758, 10.609], [4.878, 2.681, 10.148], [3.352, -0.036, 10.23], [5.04, 10.262, 10.595], [4.714, 8.228, 10.56], [5.153, 4.632, 10.227], [1.686, 2.753, 11.207], [1.861, 10.087, 10.983], [6.423, 5.758, 11.38], [3.519, 1.714, 11.13], [5.191, 0.966, 12.358], [5.609, 9.68, 12.445], [2.838, 9.336, 12.591], [4.341, 8.112, 12.796], [1.684, 3.144, 12.865], [4.137, 6.136, 12.772], [3.248, 2.614, 13.116], [1.702, 4.799, 13.063], [6.063, 5.719, 13.325], [5.182, 10.876, 13.482], [5.943, 2.188, 13.674], [5.931, 7.527, 13.794], [5.445, 3.993, 13.869], [2.987, 5.807, 14.373], [3.305, 7.718, 14.565], [0.98, 0.162, 14.516], [2.914, 9.708, 14.544], [2.921, 1.728, 14.765], [5.191, 7.665, 15.716], [5.325, 3.988, 15.881], [5.215, 0.235, 15.923], [0.697, 5.809, 15.858], [0.591, 9.508, 15.916], [0.602, 2.106, 15.975], [3.854, 2.091, 17.055], [3.824, 5.779, 16.937], [3.833, 9.584, 17.022], [1.973, 0.198, 17.088], [2.031, 3.918, 17.023], [2.054, 7.699, 16.923], [6.194, 2.071, 18.388], [6.213, 5.841, 18.306], [6.196, 9.546, 18.364], [4.383, 0.205, 18.445], [4.4, 3.966, 18.406], [4.387, 7.674, 18.342], [1.161, 0.187, 19.496], [1.167, 3.968, 19.457], [1.176, 7.688, 19.435], [2.947, 2.088, 19.519], [2.97, 5.828, 19.5], [2.966, 9.534, 19.536], [5.278, 0.206, 20.809], [5.275, 3.944, 20.793], [5.251, 7.687, 20.769], [0.609, 2.083, 20.89], [0.58, 5.831, 20.911], [0.575, 9.538, 20.937], [3.818, 2.073, 21.883], [3.851, 5.798, 21.922], [3.837, 9.577, 21.942], [2.026, 0.192, 22.016], [2.032, 3.969, 22.02], [2.033, 7.679, 22.037]]}, "structure_relaxed_in_r2scan": {"lattice_angstrom": [[6.478, 0.0, 0.0], [0.0, 11.219, 0.0], [-0.217, -5.479, 38.287]], "species": ["Si", "Si", "Si", "Ti", "Ti", "Ti", "Si", "Si", "Ti", "Ti", "Si", "Ti", "O", "O", "Ti", "Ti", "Ti", "O", "Ti", "Zn", "Zn", "O", "Ti", "O", "O", "O", "O", "Zn", "Zn", "Zn", "Zn", "Zn", "Zn", "O", "O", "O", "O", "O", "O", "O", "O", "Zn", "Zn", "Zn", "Zn", "Zn", "Zn", "Zn", "Zn", "O", "O", "O", "O", "O", "O", "O", "O", "Zn", "Zn", "Zn", "Zn", "Zn", "Zn", "Zn", "Zn", "O", "O", "O", "O", "O", "O", "O", "O", "Zn", "Zn", "Zn", "Zn", "Zn", "Zn", "Zn", "Zn", "O", "O", "O", "O", "O", "O", "O", "O", "Zn", "Zn", "Zn", "Zn", "Zn", "Zn", "Zn", "Zn", "O", "O", "O", "O", "O", "O", "O", "O", "Zn", "Zn", "Zn", "Zn", "Zn", "Zn", "Zn", "Zn", "O", "O", "O", "O", "O", "O", "O", "O", "Zn", "Zn", "Zn", "Zn", "Zn", "Zn", "Zn", "Zn", "Zn", "Zn", "Zn", "O", "O", "O", "O", "Zn", "Zn", "O", "O", "Zn", "O", "O", "Zn", "Zn", "Zn", "O", "Zn", "O", "Zn", "O", "Zn", "O", "O", "Zn", "O", "Zn", "O", "Zn", "O", "Zn", "O", "O", "O", "Ti", "Si", "O", "O", "O", "Ti", "Si", "Ti", "O", "O", "Ti", "O", "Si", "Ti", "Ti", "Ti", "Ti", "Ti", "Si", "Si", "Si", "Si", "Si", "Si", "Ti", "Ti", "Ti", "Ti", "Ti", "Ti", "Si", "Si", "Si", "Si", "Si", "Si", "Ti", "Ti", "Ti", "Ti", "Ti", "Ti", "Si", "Si", "Si", "Si", "Si", "Si", "Ti", "Ti", "Ti"], "cartesian_positions_angstrom": [[4.621, 5.748, -15.019], [4.602, 1.954, -15.056], [4.637, 9.361, -15.042], [6.538, 7.559, -14.981], [6.447, 0.052, -14.848], [6.424, 3.818, -14.783], [1.444, 5.735, -13.787], [1.467, 9.393, -13.756], [3.415, 0.075, -13.778], [3.356, 7.529, -13.706], [1.422, 1.93, -13.699], [3.322, 3.88, -13.749], [5.203, 3.911, -12.909], [5.412, 0.007, -12.798], [5.602, 5.789, -12.623], [5.516, 9.128, -12.669], [5.436, 1.993, -12.552], [4.633, 7.38, -12.084], [0.785, -0.041, -11.934], [2.725, 1.924, -11.533], [3.018, 9.885, -11.597], [2.796, 4.02, -11.119], [1.501, 5.066, -10.381], [-0.037, 9.393, -10.969], [6.162, 5.219, -10.783], [4.811, 2.331, -10.787], [2.016, 6.772, -10.495], [4.578, 4.143, -10.154], [0.515, 7.901, -10.008], [3.512, 8.003, -10.118], [4.895, 10.288, -9.969], [6.27, 1.317, -9.929], [2.182, 0.317, -9.662], [4.734, 4.599, -8.255], [0.118, 7.483, -8.179], [3.11, 1.734, -8.162], [1.551, 4.694, -8.483], [3.38, 7.504, -8.169], [1.748, 10.355, -8.057], [6.385, 1.912, -8.066], [4.986, 10.258, -7.998], [6.364, 5.568, -7.64], [3.186, 5.636, -7.597], [1.588, 2.8, -7.601], [4.687, 2.726, -7.527], [1.767, 8.468, -7.501], [4.983, 8.379, -7.442], [0.114, 0.02, -7.428], [3.4, 11.195, -7.321], [0.038, 0.02, -5.475], [3.281, 11.219, -5.404], [1.597, 2.841, -5.609], [6.45, 5.589, -5.66], [4.816, 2.814, -5.551], [3.201, 5.602, -5.624], [1.648, 8.402, -5.546], [4.897, 8.384, -5.492], [4.918, 10.263, -4.873], [1.641, 10.268, -4.88], [6.457, 1.911, -4.913], [4.83, 4.682, -4.924], [3.193, 1.904, -4.892], [1.588, 4.685, -4.916], [6.523, 7.434, -4.906], [3.261, 7.455, -4.9], [4.858, 10.284, -2.929], [1.619, 10.284, -2.929], [6.478, 1.87, -2.929], [4.858, 4.675, -2.929], [3.239, 1.87, -2.929], [1.619, 4.675, -2.929], [6.478, 7.48, -2.929], [3.239, 7.48, -2.929], [0.0, 0.0, -2.296], [3.239, 11.219, -2.296], [1.619, 2.805, -2.296], [6.478, 5.61, -2.296], [4.858, 2.805, -2.296], [3.239, 5.61, -2.296], [1.619, 8.415, -2.296], [4.858, 8.415, -2.296], [0.0, 0.0, -0.316], [3.239, 11.219, -0.316], [1.619, 2.805, -0.316], [6.478, 5.61, -0.316], [4.858, 2.805, -0.316], [3.239, 5.61, -0.316], [1.619, 8.415, -0.316], [4.858, 8.415, -0.316], [4.858, 10.284, 0.316], [1.619, 10.284, 0.316], [6.478, 1.87, 0.316], [4.858, 4.675, 0.316], [3.239, 1.87, 0.316], [1.619, 4.675, 0.316], [6.478, 7.48, 0.316], [3.239, 7.48, 0.316], [4.858, 10.284, 2.296], [1.619, 10.284, 2.296], [6.478, 1.87, 2.296], [4.858, 4.675, 2.296], [3.239, 1.87, 2.296], [1.619, 4.675, 2.296], [6.478, 7.48, 2.296], [3.239, 7.48, 2.296], [0.0, 0.0, 2.929], [3.239, 11.219, 2.929], [1.619, 2.805, 2.929], [6.478, 5.61, 2.929], [4.858, 2.805, 2.929], [3.239, 5.61, 2.929], [1.619, 8.415, 2.929], [4.858, 8.415, 2.929], [0.008, -0.002, 4.916], [3.252, 11.26, 4.921], [1.606, 2.839, 4.92], [6.505, 5.604, 4.91], [4.833, 2.763, 4.907], [3.233, 5.622, 4.889], [1.627, 8.425, 4.928], [4.837, 8.443, 4.96], [4.856, 10.344, 5.566], [1.645, 10.315, 5.514], [6.472, 1.868, 5.521], [4.853, 4.642, 5.418], [3.202, 1.89, 5.594], [1.659, 4.677, 5.691], [6.476, 7.49, 5.458], [3.224, 7.469, 5.528], [6.622, 5.48, 7.669], [4.843, 8.434, 7.879], [1.494, 3.099, 7.942], [1.699, 10.315, 7.498], [4.825, 4.64, 7.394], [3.102, 1.973, 7.622], [3.212, 7.405, 7.623], [3.024, 5.352, 7.776], [1.559, 8.47, 8.036], [6.453, 7.425, 7.515], [0.488, 4.341, 9.188], [0.101, 11.236, 8.159], [-0.005, 1.875, 7.521], [4.87, 10.343, 7.609], [4.836, 2.788, 8.141], [3.22, 0.095, 8.276], [3.207, 7.224, 10.0], [3.331, 5.334, 9.821], [1.64, 4.826, 10.692], [1.595, 8.299, 10.048], [6.479, 7.494, 10.632], [0.309, 11.097, 10.153], [0.054, 1.725, 10.707], [4.923, 2.696, 10.157], [3.364, -0.021, 10.267], [5.051, 10.251, 10.609], [4.699, 8.207, 10.657], [5.157, 4.637, 10.249], [1.688, 2.789, 11.153], [1.874, 10.077, 10.998], [6.377, 5.736, 11.387], [3.544, 1.743, 11.156], [5.237, 1.009, 12.372], [5.507, 9.73, 12.48], [2.756, 9.257, 12.62], [4.302, 8.13, 12.799], [1.696, 3.154, 12.828], [4.106, 6.119, 12.784], [3.234, 2.565, 13.072], [1.73, 4.81, 13.011], [5.95, 5.704, 13.35], [5.071, 10.928, 13.517], [6.016, 2.164, 13.698], [5.894, 7.534, 13.783], [5.468, 3.927, 13.884], [2.976, 5.808, 14.407], [3.291, 7.69, 14.64], [0.966, 0.136, 14.582], [2.857, 9.663, 14.558], [2.928, 1.681, 14.747], [5.208, 7.66, 15.702], [5.317, 3.969, 15.857], [5.22, 0.218, 15.951], [0.659, 5.796, 15.888], [0.593, 9.496, 15.953], [0.624, 2.061, 16.027], [3.87, 2.079, 17.046], [3.867, 5.777, 16.949], [3.868, 9.57, 17.033], [2.004, 0.174, 17.103], [2.056, 3.919, 17.008], [2.086, 7.686, 16.874], [6.198, 2.061, 18.41], [6.218, 5.834, 18.329], [6.214, 9.554, 18.378], [4.384, 0.198, 18.473], [4.406, 3.957, 18.412], [4.407, 7.67, 18.362], [1.171, 0.183, 19.503], [1.174, 3.966, 19.442], [1.175, 7.685, 19.432], [2.973, 2.088, 19.532], [2.99, 5.829, 19.505], [2.988, 9.515, 19.541], [5.282, 0.197, 20.825], [5.276, 3.939, 20.792], [5.261, 7.688, 20.791], [0.633, 2.079, 20.911], [0.6, 5.82, 20.936], [0.595, 9.535, 20.974], [3.836, 2.07, 21.891], [3.861, 5.801, 21.92], [3.849, 9.574, 21.945], [2.025, 0.19, 22.034], [2.032, 3.959, 22.039], [2.026, 7.677, 22.051]]}}], "notes_on_the_results": {"notes": ["in cells 1 and 2 one or more of the contact's atoms have at least four O neighbours, as in their oxide, which the mixed layer's thickness can miss; the barrier is that of this reacted interface", "in cells 1 and 2 the two interfaces together hold much more O than the semiconductor's formula gives, as the search could add and remove atoms; a real contact with less O to draw on could have another barrier", "at electron barriers under 0.37 eV the Fermi level is inside r²SCAN's own conduction band, whose electrons may hold the barrier up", "in all of its cells the two crystals have mixed, so the interface isn't abrupt: the barrier there is that of the mixed layer found, and not of the contact's own crystal and face, and the interface energy includes the heat of that reaction, as far as this thin cell and short search let it go", "the search could add or remove atoms at the chemical potentials given, as if from a reservoir, and the interface energy includes what that gained; had the two crystals been their only source, with pure elements left over, the same cells would give 1.07 J/m², or less if those elements reacted in turn"]}, "run_times": ["structure search with the learned potential PET-MAD, 2 runs (215 to 227 atoms): 1,185 to 1,251 s each on 16 vCPUs (AMD EPYC).", "r²SCAN relaxation in our DFT code, 2 runs (215 to 227 atoms): 309 to 396 s each on 16 vCPUs (AMD EPYC).", "r²SCAN single point in our DFT code (227 atoms): 650 s on 16 vCPUs (AMD EPYC).", "r²SCAN single point in our DFT code (215 atoms): 223 s on 16 vCPUs (AMD EPYC)."]}